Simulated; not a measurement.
{"material": "Au(001) on LaScO₃(010) (orthorhombic perovskite structure)", "family": "metal films on oxides and halides", "design": {"metal": "Au(001)", "substrate": "LaScO3(010)"}, "interface": "Au(001) on LaScO₃(010) (orthorhombic perovskite structure)", "metal_structure": "fcc", "model": "A clean film on a clean face, at 0 K. It is strained to a common cell with at least six of its atoms to a layer, and never to a smaller one or a multiple of that, even where the two lattices match, so it usually meets the face at many different sites. The work of adhesion is the work to part them, or twice the metal's surface energy if that is less. The contact angle follows from it by the Young–Dupré equation.", "method": "r²SCAN+rVV10 with PAW, in the DFT code. The learned potential PET-MAD searched for the face's reconstruction and the film's placing, and DFT relaxed the lowest that it found, with the ceramic's lower half held and the film's outer layers rigid. There is no dipole correction. The film was laid on two reconstructions. The first is from a search of the face's smallest cell, and the second is the lowest that fits this cell from further searches, of larger cells too. The work is counted from the more stable interface, which is the second, to the lower of the two bare slabs and of the two free films. The structures, the distances and the work before the sides relax are that interface's. The ceramic's surface energy is that of the lowest reconstruction that PET-MAD found in short searches of the face's smallest cell and of larger ones, by r²SCAN+rVV10, with its own PAW datasets and a smooth cutoff centred on 540 eV. It was relaxed on the slab's top, and the underside's share was taken off, so that the value is for a slab with it on both faces. A longer search might lower it. The metal's surface energy is for the film's own strain, by r²SCAN+rVV10, with its own PAW datasets and a smooth cutoff centred on 420 eV. The crystal was strained in the plane as the film is, and its planes' spacing was relaxed. A slab of eight such planes, with one cell in the plane and so no room to reconstruct, was relaxed, and counted from that crystal. With no strain that method gives 1.38 J/m², against 1.39 at 450 eV in the DFT code. Each material's crystal and the ceramic's surface energy were calculated once beforehand, and aren't among this design's timed runs. The crystals are from the DFT code.", "check_against_measurements": {"summary": "The work of adhesion was compared with published wetting, mostly read at second hand (Harding 1970, Ogino 1973, Li 1992, Gladkikh 2015, and others). Nearly all is of liquid drops, whose works were divided by 0.78, the median ratio of the liquids' measured tensions to the calculated surface energies. On 46 pairs, changes were 0.73 J/m² off, against 0.84 for predicting none, but changes of substrate alone were no better than predicting none, and Fe, Co and Ni on silica came out about 1 J/m² too low. So the least change is supported only for a change of metal. A single contact angle, fitted to all pairs, does better, at 0.60. Pairs that reacted in the laboratory were left out, though some are allowed here, such as Ti on MgO. The angle was not scored, and the height and the barrier are unchecked. Three pairs that were found later, on Y₂O₃ and BaTiO₃, were missed by 0.4 to 0.6 J/m², and leave those figures nearly as they are. Only 16 of the listed crystals were compared, so the rest are unchecked, as are films of Sb, Bi and compounds.", "properties": {"work of adhesion": {"bar": "missed, with an error in a change of 0.73 J/m² where at most 0.45 was allowed, and 73% of signs right where 80% were needed", "least_change_taken_as_resolved": "0.8 J/m²"}}, "failed": {"a work of adhesion's change between two substrates": "an error in a change of 0.68 J/m², against a bar of 0.45 and 0.60 for predicting no change"}}, "warnings": ["This face is polar, so half of its outermost plane was moved to the slab's other side. A real one may be compensated otherwise."], "caution": "Some of these results are doubtful; see the notes after them.", "work_of_adhesion_J_per_m2": 0.66, "work_to_part_J_per_m2": 0.66, "work_to_part_before_sides_relax_J_per_m2": 0.74, "work_to_part_by_PET_MAD_J_per_m2": 0.29, "given_back_as_sides_relax_J_per_m2": {"film": 0.03, "ceramic": 0.05}, "contact_angle_degrees": 119, "metal_surface_energy_J_per_m2": 1.27, "ceramic_surface_energy_mean_of_both_faces_J_per_m2": 1.75, "first_layer_above_highest_ceramic_atom_angstrom": 2.22, "first_layer_to_nearest_ceramic_atom": {"Au–Sc": {"least_angstrom": 2.88, "mean_angstrom": 3.76, "film_atoms": 17, "film_atoms_near_the_least": 7, "near_means_within_angstrom": 0.35}, "Au–O": {"least_angstrom": 2.28, "mean_angstrom": 3.27, "film_atoms": 17, "film_atoms_near_the_least": 3, "near_means_within_angstrom": 0.35}, "Au–La": {"least_angstrom": 4.36, "mean_angstrom": 4.7, "film_atoms": 17, "film_atoms_near_the_least": 9, "near_means_within_angstrom": 0.35}}, "in_the_top_angstrom_of_a_cell_of_the_bare_face": "8 O and 4 Sc, over the 4 cells that the film spans, for the reconstruction under the film", "area_angstrom2": 130.9, "film_principal_strains": [-0.0337, -0.0523], "angle_as_laid_between_film_shortest_in_plane_bond_and_face_shortest_repeat_degrees": 14.3, "k_mesh": [2, 2, 1], "electron_barrier_with_HSE06_edges_eV": 3.72, "ceramic_HSE06_gap_on_its_mesh_eV": 5.86, "barrier_range_over_the_middle_atoms_eV": 0.4, "barrier_definition": "The bulk's HSE06 conduction edge, lined up on the electrostatic potential at the slab's middle atoms, less the slab's r²SCAN+rVV10 Fermi level. The range is the span of those atoms' line-ups. That span is between single sites of a thin, relaxed slab, and isn't the mean's error. In 173 test designs the innermost atoms alone moved the mean by at most about 0.25 eV.", "crystals": ["LaScO₃ is indexed in Pnma, with a = 5.776 Å, b = 8.071 Å, c = 5.665 Å, as DFT relaxed it. It started from the Crystallography Open Database's entry 1532823, which PET-MAD relaxed first."], "structure_relaxed_by_PET_MAD": {"cell_angstrom": [[11.329, 0.0, 0.0], [0.0, 11.551, 0.0], [0.0, 0.0, 36.097]], "elements": ["Sc", "Sc", "Sc", "Sc", "O", "O", "O", "O", "O", "O", "O", "O", "La", "La", "La", "La", "La", "La", "La", "La", "O", "O", "O", "O", "O", "O", "O", "O", "O", "O", "O", "O", "O", "O", "O", "O", "Sc", "Sc", "Sc", "Sc", "Sc", "Sc", "Sc", "Sc", "O", "O", "O", "O", "O", "O", "O", "O", "La", "La", "La", "La", "La", "La", "La", "La", "O", "O", "O", "O", "O", "O", "O", "O", "O", "O", "O", "O", "O", "O", "O", "O", "Sc", "Sc", "Sc", "Sc", "Sc", "Sc", "Sc", "Sc", "O", "O", "O", "O", "O", "O", "O", "O", "La", "La", "La", "La", "La", "La", "La", "La", "O", "O", "O", "O", "O", "O", "O", "O", "O", "O", "O", "O", "O", "O", "O", "O", "Sc", "Sc", "Sc", "Sc", "Sc", "Sc", "Sc", "Sc", "O", "O", "O", "O", "O", "O", "O", "O", "La", "La", "La", "La", "La", "La", "La", "La", "O", "O", "O", "O", "O", "O", "O", "O", "O", "O", "O", "O", "O", "O", "O", "O", "Sc", "Sc", "Sc", "Sc", "Au", "Au", "Au", "Au", "Au", "Au", "Au", "Au", "Au", "Au", "Au", "Au", "Au", "Au", "Au", "Au", "Au", "Au", "Au", "Au", "Au", "Au", "Au", "Au", "Au", "Au", "Au", "Au", "Au", "Au", "Au", "Au", "Au", "Au", "Au", "Au", "Au", "Au", "Au", "Au", "Au", "Au", "Au", "Au", "Au", "Au", "Au", "Au", "Au", "Au", "Au", "Au", "Au", "Au", "Au", "Au", "Au", "Au", "Au", "Au", "Au", "Au", "Au", "Au", "Au", "Au", "Au", "Au"], "positions_angstrom": [[2.74, 2.979, 5.5], [2.74, 8.755, 5.5], [8.405, 2.979, 5.5], [8.405, 8.755, 5.5], [1.393, 1.767, 5.837], [1.393, 7.543, 5.837], [7.058, 1.767, 5.837], [7.058, 7.543, 5.837], [1.782, 4.508, 5.894], [1.782, 10.283, 5.894], [7.447, 4.508, 5.894], [7.447, 10.283, 5.894], [2.696, 0.258, 7.429], [2.696, 6.034, 7.429], [8.36, 0.258, 7.429], [8.36, 6.034, 7.429], [0.179, 3.242, 7.424], [0.179, 9.017, 7.424], [5.844, 3.242, 7.424], [5.844, 9.017, 7.424], [3.546, 2.675, 7.278], [3.546, 8.45, 7.278], [9.211, 2.675, 7.278], [9.211, 8.45, 7.278], [4.959, 5.476, 7.501], [4.959, 11.252, 7.501], [10.624, 5.476, 7.501], [10.624, 11.252, 7.501], [1.659, 4.567, 9.017], [1.659, 10.343, 9.017], [7.324, 4.567, 9.017], [7.324, 10.343, 9.017], [1.191, 1.709, 8.992], [1.191, 7.485, 8.992], [6.856, 1.709, 8.992], [6.856, 7.485, 8.992], [2.867, 2.889, 9.463], [2.867, 8.665, 9.463], [8.531, 2.889, 9.463], [8.531, 8.665, 9.463], [11.274, 0.015, 9.402], [11.274, 5.791, 9.402], [5.61, 0.015, 9.402], [5.61, 5.791, 9.402], [3.99, 1.208, 9.883], [3.99, 6.984, 9.883], [9.655, 1.208, 9.883], [9.655, 6.984, 9.883], [4.49, 4.072, 9.923], [4.49, 9.847, 9.923], [10.155, 4.072, 9.923], [10.155, 9.847, 9.923], [2.88, 5.53, 11.47], [2.88, 11.305, 11.47], [8.544, 5.53, 11.47], [8.544, 11.305, 11.47], [5.61, 2.636, 11.471], [5.61, 8.411, 11.471], [11.275, 2.636, 11.471], [11.275, 8.411, 11.471], [2.289, 3.058, 11.447], [2.289, 8.834, 11.447], [7.954, 3.058, 11.447], [7.954, 8.834, 11.447], [0.55, 0.185, 11.461], [0.55, 5.961, 11.461], [6.215, 0.185, 11.461], [6.215, 5.961, 11.461], [4.507, 4.068, 13.063], [4.507, 9.844, 13.063], [10.172, 4.068, 13.063], [10.172, 9.844, 13.063], [3.99, 1.18, 13.063], [3.99, 6.956, 13.063], [9.654, 1.18, 13.063], [9.654, 6.956, 13.063], [0.0, 0.0, 13.481], [0.0, 5.776, 13.481], [5.665, 0.0, 13.481], [5.665, 5.776, 13.481], [2.832, 2.888, 13.481], [2.832, 8.664, 13.481], [8.497, 2.888, 13.481], [8.497, 8.664, 13.481], [1.151, 1.721, 13.89], [1.151, 7.495, 13.892], [6.811, 1.714, 13.892], [6.809, 7.49, 13.89], [1.687, 4.608, 13.879], [1.688, 10.384, 13.877], [7.357, 4.602, 13.88], [7.359, 10.379, 13.876], [2.768, 0.276, 15.511], [2.767, 6.049, 15.513], [8.447, 0.225, 15.503], [8.445, 6.0, 15.509], [0.067, 3.161, 15.511], [0.066, 8.938, 15.512], [5.717, 3.113, 15.508], [5.714, 8.886, 15.506], [3.388, 2.717, 15.503], [3.385, 8.485, 15.508], [9.072, 2.653, 15.493], [9.069, 8.427, 15.492], [5.094, 5.539, 15.496], [5.094, 11.311, 15.493], [10.776, 5.598, 15.507], [10.778, 11.376, 15.506], [1.676, 4.615, 17.052], [1.681, 10.387, 17.044], [7.324, 4.543, 17.046], [7.321, 10.314, 17.031], [1.16, 1.726, 17.052], [1.148, 7.504, 17.061], [6.843, 1.652, 17.044], [6.835, 7.43, 17.046], [2.819, 2.926, 17.562], [2.812, 8.694, 17.568], [8.484, 2.839, 17.524], [8.473, 8.615, 17.522], [0.024, 0.03, 17.563], [0.014, 5.807, 17.566], [5.689, 11.496, 17.521], [5.678, 5.725, 17.529], [4.018, 1.21, 17.89], [4.003, 6.979, 17.909], [9.669, 1.173, 18.081], [9.652, 6.945, 18.071], [4.508, 4.055, 18.074], [4.505, 9.828, 18.082], [10.15, 4.099, 17.905], [10.146, 9.877, 17.9], [3.017, 5.604, 19.591], [3.045, 11.387, 19.561], [8.496, 5.331, 19.618], [8.502, 11.107, 19.619], [5.681, 2.44, 19.596], [5.675, 8.214, 19.62], [11.15, 2.711, 19.561], [11.123, 8.494, 19.56], [2.141, 3.165, 19.525], [2.108, 8.94, 19.528], [7.938, 3.095, 19.494], [7.937, 8.869, 19.495], [0.73, 0.254, 19.519], [0.684, 6.03, 19.54], [6.238, 0.198, 19.488], [6.233, 5.976, 19.5], [3.961, 1.662, 20.937], [3.923, 7.425, 20.932], [10.198, 4.5, 20.969], [10.242, 10.33, 20.944], [2.214, 10.543, 21.69], [2.127, 4.765, 21.693], [0.702, 1.868, 21.646], [0.645, 7.65, 21.68], [0.412, 11.426, 21.565], [0.34, 5.635, 21.571], [2.434, 8.528, 21.555], [2.466, 2.765, 21.563], [16.634, 11.114, 24.055], [13.943, 10.457, 24.142], [11.168, 9.997, 24.19], [8.539, 9.257, 23.985], [17.288, 8.438, 23.776], [15.94, 13.822, 23.964], [13.253, 13.234, 24.272], [10.508, 12.719, 24.126], [7.902, 11.94, 23.902], [15.35, 16.54, 24.031], [12.602, 16.011, 24.233], [9.872, 15.438, 24.024], [18.568, 14.618, 23.936], [14.696, 7.697, 24.178], [11.919, 18.816, 24.187], [9.247, 18.129, 23.918], [17.975, 17.315, 23.933], [18.251, 10.196, 26.29], [15.624, 9.469, 26.295], [12.923, 8.872, 26.347], [10.213, 8.24, 26.315], [7.586, 7.518, 26.229], [17.599, 12.9, 26.259], [14.958, 12.192, 26.302], [12.235, 11.594, 26.37], [9.528, 10.969, 26.324], [16.962, 15.595, 26.26], [14.299, 14.948, 26.345], [11.555, 14.35, 26.342], [8.878, 13.687, 26.285], [16.319, 18.297, 26.309], [13.617, 17.685, 26.343], [10.898, 17.087, 26.291], [8.248, 16.384, 26.275], [16.59, 11.254, 28.547], [13.924, 10.575, 28.547], [11.258, 9.895, 28.547], [8.593, 9.216, 28.547], [17.256, 8.536, 28.547], [15.924, 13.972, 28.547], [13.258, 13.293, 28.547], [10.592, 12.613, 28.547], [7.926, 11.934, 28.547], [15.257, 16.69, 28.547], [12.591, 16.011, 28.547], [9.926, 15.331, 28.547], [18.589, 14.652, 28.547], [14.591, 7.857, 28.547], [11.925, 18.728, 28.547], [9.259, 18.049, 28.547], [17.923, 17.37, 28.547], [18.256, 10.235, 30.597], [15.59, 9.555, 30.597], [12.925, 8.876, 30.597], [10.259, 8.196, 30.597], [7.593, 7.517, 30.597], [17.59, 12.953, 30.597], [14.924, 12.273, 30.597], [12.258, 11.594, 30.597], [9.592, 10.914, 30.597], [16.923, 15.671, 30.597], [14.258, 14.991, 30.597], [11.592, 14.312, 30.597], [8.926, 13.632, 30.597], [16.257, 18.389, 30.597], [13.591, 17.709, 30.597], [10.925, 17.03, 30.597], [8.26, 16.35, 30.597]]}, "structure_relaxed_by_DFT": {"cell_angstrom": [[11.329, 0.0, 0.0], [0.0, 11.551, 0.0], [0.0, 0.0, 36.097]], "elements": ["Sc", "Sc", "Sc", "Sc", "O", "O", "O", "O", "O", "O", "O", "O", "La", "La", "La", "La", "La", "La", "La", "La", "O", "O", "O", "O", "O", "O", "O", "O", "O", "O", "O", "O", "O", "O", "O", "O", "Sc", "Sc", "Sc", "Sc", "Sc", "Sc", "Sc", "Sc", "O", "O", "O", "O", "O", "O", "O", "O", "La", "La", "La", "La", "La", "La", "La", "La", "O", "O", "O", "O", "O", "O", "O", "O", "O", "O", "O", "O", "O", "O", "O", "O", "Sc", "Sc", "Sc", "Sc", "Sc", "Sc", "Sc", "Sc", "O", "O", "O", "O", "O", "O", "O", "O", "La", "La", "La", "La", "La", "La", "La", "La", "O", "O", "O", "O", "O", "O", "O", "O", "O", "O", "O", "O", "O", "O", "O", "O", "Sc", "Sc", "Sc", "Sc", "Sc", "Sc", "Sc", "Sc", "O", "O", "O", "O", "O", "O", "O", "O", "La", "La", "La", "La", "La", "La", "La", "La", "O", "O", "O", "O", "O", "O", "O", "O", "O", "O", "O", "O", "O", "O", "O", "O", "Sc", "Sc", "Sc", "Sc", "Au", "Au", "Au", "Au", "Au", "Au", "Au", "Au", "Au", "Au", "Au", "Au", "Au", "Au", "Au", "Au", "Au", "Au", "Au", "Au", "Au", "Au", "Au", "Au", "Au", "Au", "Au", "Au", "Au", "Au", "Au", "Au", "Au", "Au", "Au", "Au", "Au", "Au", "Au", "Au", "Au", "Au", "Au", "Au", "Au", "Au", "Au", "Au", "Au", "Au", "Au", "Au", "Au", "Au", "Au", "Au", "Au", "Au", "Au", "Au", "Au", "Au", "Au", "Au", "Au", "Au", "Au", "Au"], "positions_angstrom": [[2.74, 2.979, 5.5], [2.74, 8.755, 5.5], [8.405, 2.979, 5.5], [8.405, 8.755, 5.5], [1.393, 1.767, 5.837], [1.393, 7.543, 5.837], [7.058, 1.767, 5.837], [7.058, 7.543, 5.837], [1.782, 4.508, 5.894], [1.782, 10.283, 5.894], [7.447, 4.508, 5.894], [7.447, 10.283, 5.894], [2.696, 0.258, 7.429], [2.696, 6.034, 7.429], [8.36, 0.258, 7.429], [8.36, 6.034, 7.429], [0.179, 3.242, 7.424], [0.179, 9.017, 7.424], [5.844, 3.242, 7.424], [5.844, 9.017, 7.424], [3.546, 2.675, 7.278], [3.546, 8.45, 7.278], [9.211, 2.675, 7.278], [9.211, 8.45, 7.278], [4.959, 5.476, 7.501], [4.959, 11.252, 7.501], [10.624, 5.476, 7.501], [10.624, 11.252, 7.501], [1.659, 4.567, 9.017], [1.659, 10.343, 9.017], [7.324, 4.567, 9.017], [7.324, 10.343, 9.017], [1.191, 1.709, 8.992], [1.191, 7.485, 8.992], [6.856, 1.709, 8.992], [6.856, 7.485, 8.992], [2.867, 2.889, 9.463], [2.867, 8.665, 9.463], [8.531, 2.889, 9.463], [8.531, 8.665, 9.463], [11.274, 0.015, 9.402], [11.274, 5.791, 9.402], [5.61, 0.015, 9.402], [5.61, 5.791, 9.402], [3.99, 1.208, 9.883], [3.99, 6.984, 9.883], [9.655, 1.208, 9.883], [9.655, 6.984, 9.883], [4.49, 4.072, 9.923], [4.49, 9.847, 9.923], [10.155, 4.072, 9.923], [10.155, 9.847, 9.923], [2.88, 5.53, 11.47], [2.88, 11.305, 11.47], [8.544, 5.53, 11.47], [8.544, 11.305, 11.47], [5.61, 2.636, 11.471], [5.61, 8.411, 11.471], [11.275, 2.636, 11.471], [11.275, 8.411, 11.471], [2.289, 3.058, 11.447], [2.289, 8.834, 11.447], [7.954, 3.058, 11.447], [7.954, 8.834, 11.447], [0.55, 0.185, 11.461], [0.55, 5.961, 11.461], [6.215, 0.185, 11.461], [6.215, 5.961, 11.461], [4.507, 4.068, 13.063], [4.507, 9.844, 13.063], [10.172, 4.068, 13.063], [10.172, 9.844, 13.063], [3.99, 1.18, 13.063], [3.99, 6.956, 13.063], [9.654, 1.18, 13.063], [9.654, 6.956, 13.063], [0.0, 0.0, 13.481], [0.0, 5.776, 13.481], [5.665, 0.0, 13.481], [5.665, 5.776, 13.481], [2.832, 2.888, 13.481], [2.832, 8.664, 13.481], [8.497, 2.888, 13.481], [8.497, 8.664, 13.481], [1.165, 1.711, 13.898], [1.164, 7.486, 13.902], [6.822, 1.703, 13.912], [6.822, 7.479, 13.912], [1.67, 4.596, 13.894], [1.673, 10.373, 13.886], [7.343, 4.588, 13.904], [7.344, 10.366, 13.9], [2.761, 0.274, 15.489], [2.761, 6.052, 15.499], [8.461, 0.212, 15.488], [8.451, 5.996, 15.495], [0.071, 3.158, 15.492], [0.071, 8.94, 15.497], [5.707, 3.107, 15.491], [5.697, 8.877, 15.489], [3.371, 2.744, 15.516], [3.368, 8.514, 15.522], [9.062, 2.665, 15.504], [9.053, 8.45, 15.502], [5.107, 5.562, 15.506], [5.101, 11.329, 15.506], [10.781, 5.62, 15.52], [10.792, 11.406, 15.52], [1.686, 4.636, 17.092], [1.684, 10.394, 17.05], [7.338, 4.552, 17.106], [7.337, 10.337, 17.107], [1.145, 1.742, 17.077], [1.144, 7.504, 17.08], [6.826, 1.667, 17.104], [6.807, 7.458, 17.115], [2.796, 2.924, 17.554], [2.78, 8.704, 17.568], [8.496, 2.826, 17.509], [8.48, 8.615, 17.504], [0.05, 0.027, 17.567], [0.018, 5.811, 17.553], [5.677, 11.498, 17.508], [5.671, 5.718, 17.512], [4.011, 1.217, 17.887], [4.002, 6.985, 17.891], [9.682, 1.161, 18.092], [9.646, 6.932, 18.058], [4.485, 4.063, 18.069], [4.479, 9.832, 18.098], [10.152, 4.091, 17.904], [10.158, 9.87, 17.881], [3.031, 5.617, 19.535], [3.136, 11.4, 19.578], [8.461, 5.322, 19.554], [8.444, 11.136, 19.559], [5.714, 2.482, 19.532], [5.718, 8.218, 19.542], [11.099, 2.7, 19.564], [11.017, 8.498, 19.574], [2.1, 3.179, 19.54], [2.02, 8.951, 19.539], [7.982, 3.032, 19.514], [8.003, 8.827, 19.523], [0.8, 0.279, 19.532], [0.679, 6.037, 19.557], [6.167, 0.16, 19.518], [6.202, 5.92, 19.517], [4.015, 1.748, 20.977], [3.948, 7.485, 20.908], [10.149, 4.525, 21.024], [10.216, 10.397, 20.935], [2.26, 10.559, 21.737], [2.148, 4.805, 21.735], [0.692, 1.886, 21.708], [0.613, 7.654, 21.745], [0.437, 11.444, 21.5], [0.342, 5.641, 21.513], [2.42, 8.536, 21.477], [2.462, 2.808, 21.508], [16.645, 11.189, 23.928], [13.958, 10.513, 23.987], [11.174, 10.061, 24.076], [8.556, 9.311, 23.916], [17.297, 8.503, 23.882], [15.943, 13.875, 23.877], [13.254, 13.263, 24.147], [10.513, 12.774, 24.012], [7.909, 11.995, 23.864], [15.349, 16.59, 23.988], [12.616, 16.04, 24.088], [9.882, 15.491, 23.827], [18.578, 14.676, 23.896], [14.696, 7.743, 24.082], [11.915, 18.885, 24.023], [9.232, 18.179, 23.91], [17.96, 17.373, 23.899], [18.244, 10.238, 26.146], [15.606, 9.527, 26.146], [12.928, 8.902, 26.166], [10.234, 8.269, 26.169], [7.601, 7.547, 26.134], [17.596, 12.935, 26.128], [14.952, 12.227, 26.144], [12.239, 11.624, 26.209], [9.538, 11.0, 26.179], [16.965, 15.632, 26.13], [14.293, 14.97, 26.187], [11.555, 14.392, 26.177], [8.888, 13.72, 26.125], [16.305, 18.338, 26.19], [13.604, 17.716, 26.186], [10.913, 17.109, 26.097], [8.268, 16.404, 26.131], [16.586, 11.261, 28.36], [13.92, 10.581, 28.36], [11.254, 9.902, 28.36], [8.588, 9.222, 28.36], [17.252, 8.543, 28.36], [15.919, 13.979, 28.36], [13.253, 13.299, 28.36], [10.588, 12.62, 28.36], [7.922, 11.94, 28.36], [15.253, 16.697, 28.36], [12.587, 16.017, 28.36], [9.921, 15.338, 28.36], [18.585, 14.658, 28.36], [14.586, 7.863, 28.36], [11.921, 18.735, 28.36], [9.255, 18.056, 28.36], [17.918, 17.376, 28.36], [18.252, 10.241, 30.41], [15.586, 9.562, 30.41], [12.92, 8.882, 30.41], [10.255, 8.203, 30.41], [7.589, 7.523, 30.41], [17.585, 12.959, 30.41], [14.92, 12.28, 30.41], [12.254, 11.6, 30.41], [9.588, 10.921, 30.41], [16.919, 15.677, 30.41], [14.253, 14.998, 30.41], [11.587, 14.318, 30.41], [8.922, 13.639, 30.41], [16.252, 18.395, 30.41], [13.587, 17.716, 30.41], [10.921, 17.036, 30.41], [8.255, 16.357, 30.41]]}, "notes_on_the_results": {"warnings": ["The face's reconstructions come from short searches, so the film or the bare face may prefer yet another.", "To fit the cell, the film's area is reduced by over 5%. The metal's surface energy is that strained film's. The comparison with measurements used unstrained ones, so it doesn't test this one.", "The work to part, the contact angle and any cap on the work of adhesion are the strained film's too. A thick film or a drop would shed the strain, and its values would need a less strained cell."]}, "run_times": ["search of a film's placings with PET-MAD (228 atoms): 186 s on 16 vCPUs (AMD EPYC).", "r²SCAN+rVV10 relaxation of a slab, 5 runs (68 to 228 atoms): 59 to 4,855 s each on 16 vCPUs (AMD EPYC, Intel Xeon).", "r²SCAN+rVV10 single point of a bare slab, 2 runs (160 atoms): 72 to 135 s each on 16 vCPUs (AMD EPYC, Intel Xeon).", "r²SCAN+rVV10 single point of a bare film in the DFT code, 2 runs (68 atoms): 65 to 78 s each on 16 vCPUs (Intel Xeon).", "r²SCAN+rVV10 single point of a joined cell, 2 runs (228 atoms): 156 to 255 s each on 32 vCPUs (AMD EPYC, Intel Xeon).", "r²SCAN+rVV10 single point of a crystal (20 atoms): 7 s on 16 vCPUs (AMD EPYC).", "HSE06 single point of a crystal (20 atoms): 34 s on 16 vCPUs (Intel Xeon).", "search of a film's placings with PET-MAD (228 atoms): 147 s on 16 vCPUs (Intel Xeon).", "r²SCAN+rVV10 relaxation of a joined cell (228 atoms): 946 s on 32 vCPUs (Intel Xeon).", "r²SCAN+rVV10 relaxation of a bare slab, 2 runs (160 atoms): 162 to 366 s each on 16 vCPUs (Intel Xeon).", "r²SCAN+rVV10 relaxation of a bare film in the DFT code, 2 runs (68 atoms): 225 to 287 s each on 16 vCPUs (Intel Xeon).", "r²SCAN+rVV10 relaxation of a metal's crystal and slab, 2 runs (8 atoms): 22 to 34 s each on 16 vCPUs (AMD EPYC, Intel Xeon)."]}